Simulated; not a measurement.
{"formula": "Zr3RuB7", "space_group": "Cmcm", "property": "optical response and colour of a metal", "method": {"name": "r²SCAN", "program": "dft", "known_error": "In our tests on 21 metals, its reflectance near 633 nm missed the measured one by 4 percentage points in the median, but by 19 to 28 in copper, TiN and AuAl₂, and in an earlier test by 38 in VN."}, "notes": ["The spectrum is that of independent particles, without local fields or spin–orbit coupling. The free electrons' damping isn't calculated, but taken as 0.1 eV. The transitions between bands are smeared by 0.1 eV, and their lifetimes, which would smooth peaks and dips, are left out.", "A reflectance is a flat surface's at normal incidence, and the colour is that of its mirror reflection in daylight. They and ε are means over polarisations. The film is free-standing and has that mean ε, and the sunlight is AM1.5G. The sphere is far smaller than the wavelength, and a value for a range is a mean over photon energy.", "The lowest plasmon is taken as the first energy at which ε₁ rises through zero with an ε₂ under 2, or under 5 if that zero is sharp. The strongest peak of energy loss can lie far higher. Over 8 eV ε₁ often grazes zero, so the plasmon can be many eV wide, and another zero could have counted. Its energy hasn't been tested against measurement."], "values": {"unscreened_plasma_energy_of_free_electrons_eV": 3.47, "least_unscreened_plasma_energy_over_polarisations_eV": 3.25, "polarisation_of_plasmon_and_onset": "along a", "lowest_plasmon_eV": 21.15, "interband_onset_eV": null, "reflectance_percent": {"450 nm": 46, "550 nm": 48, "633 nm": 50, "650 nm": 50}, "permittivity_at_633_nm": {"ε1": 3.4, "ε2": 19}, "interband_ε2": {"0.5 eV": 65, "0.75 eV": 45, "1 eV": 29, "1.25 eV": 23, "1.5 eV": 21, "2 eV": 19, "3 eV": 15, "5 eV": 9.9}, "colour_CIELAB": {"L*": 75, "a*": 1, "b*": 2, "C*": 2}, "sunlight_absorbed_by_an_opaque_piece_percent": 46, "daylight_through_a_10_nm_film_percent": 25, "width_of_hyperbolic_range_eV": 0.0, "absorption_of_a_small_sphere_in_water_um2_per_um3": {"400 to 700 nm": 13, "700 to 1350 nm": 5.9}, "mean_interband_ε2_from_800_to_2500_nm": 34}, "structure": {"cell": {"a": 3.353, "b": 14.951, "c": 9.087}, "sites": [["Zr", "4c", 0, 0.2479, 0.25], ["Zr", "8f", 0, 0.1068, 0.5552], ["Ru", "4c", 0, 0.0502, 0.25], ["B", "4c", 0, 0.4423, 0.25], ["B", "8f", 0, 0.2734, 0.533], ["B", "8f", 0, 0.3665, 0.6507], ["B", "8f", 0, 0.4837, 0.5922]], "relaxed_in": "r²SCAN", "starting_structure": "a calculated one from the Alexandria database"}, "ground_state": {"method": "r²SCAN", "program": "dft", "energy_above_hull_meV_per_atom": 72, "magnetic_order": "none"}, "notes_on_the_results": {"notes": ["The free electrons' plasma energy is 3.47 eV (3.7 along a, 3.2 along b and 3.5 along c). The plasmon is given for light polarised along a, where the crystal conducts best. That polarisation's ε₁ first rises through zero at 1.15 eV, but with an ε₂ of 23 that is too damped to count as a plasmon. The lowest zero that is sharp, or has little loss, is the plasmon at 21.15 eV.", "For light polarised along a, the ε₂ of the transitions between bands is already over 1 at 0.3 eV, the lowest energy that is looked at, so no onset is given. A clear window, in which it stays under 1 just above the plasmon, is looked for only where the plasmon lies under 5 eV.", "At 633 nm, depending on the polarisation, it reflects 46% along a, 54% along b and 50% along c, a contrast of 8 points.", "The absorption of a small sphere of it in water has no strong, clear peak between 0.5 and 5 eV, but rises to 43 μm² per μm³ by 5 eV. The sphere's plasmon needs ε₁ near −3.5 and a small ε₂.", "From 6.40 eV to 8 eV, the highest that is looked at, ε₁ is negative for one polarisation and positive for another, and that is the widest of several such stretches. But to count as hyperbolic it has to be larger in size than ε₂ in both, and no such range is 0.05 eV wide. Within that stretch it comes nearest at 7.99 eV, where ε is −1.6 + 7.4i along a, −0.02 + 7.0i along b and 0.56 + 6.8i along c."]}, "run_times": {"this_property": ["r²SCAN single point with independent-particle optics (22 atoms, 270 k-points, 191 bands, k·p interpolation between the k-points): 66 s on 16 vCPUs (Intel Xeon)."]}}